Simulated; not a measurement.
{"formula": "MoO2(HPO4)·H2O", "space_group": "P2_1/m", "property": "quasiparticle band gap", "method": {"name": "G₀W₀ from r²SCAN, without phonons or spin–orbit coupling, but for the values that name the coupling", "program": "dft", "known_error": "In our tests on 47 oxides of early transition metals, G₀W₀ from r²SCAN was nearly always too wide: by 0.3 eV on average against ten band gaps, and by 1.2 against 37 edges of absorption. With Ti, V or Cr that is probably partly because our basis is incomplete."}, "notes": ["For the gap with spin–orbit coupling, each band edge is moved as the coupling moves it in r²SCAN.", "Excitons absorb light below this gap: by some tens of meV in a covalent semiconductor, by up to several tenths of an eV in an oxide, and by 1 to 4 eV where molecular ions or separate groups, such as NO₂⁻ or VO₄³⁻, hold them.", "The DFT code gives the quasiparticle levels, and our own scripts extrapolate them in plane waves and k-points and interpolate them onto a denser mesh of k-points.", "Coordinates of k are in the reciprocal axes of the conventional cell."], "structure": {"cell": {"a": 6.652, "b": 6.317, "c": 6.994, "beta": 110.7}, "sites": [["Mo", "2e", 0.2228, 0.25, 0.3351], ["H", "2e", 0.5008, 0.25, 0.8021], ["H", "2e", 0.7542, 0.25, 0.2047], ["H", "2e", 0.8429, 0.25, 0.4445], ["P", "2e", 0.8394, 0.25, 0.8342], ["O", "2e", 0.0421, 0.25, 0.0184], ["O", "2e", 0.2896, 0.25, 0.5952], ["O", "2e", 0.4603, 0.25, 0.2989], ["O", "2e", 0.6458, 0.25, 0.9125], ["O", "2e", 0.8841, 0.25, 0.325], ["O", "4f", 0.1765, 0.5602, 0.3073]], "relaxed_in": "r²SCAN+rVV10", "starting_structure": "a measured one, of the deuterated compound, from the Crystallography Open Database"}, "values": {"band_gap_eV": 6.0, "gap_type": "indirect", "valence_top_at": "zone-boundary point k = (0.5, 0, −0.5)", "conduction_bottom_at": "near k = (0.47, 0.37, −0.51)", "least_direct_gap_eV": 6.19, "least_direct_gap_at": "near k = (0.5, 0.18, −0.5)", "numerical_error_eV": 0.07, "quasiparticle_weight_at_valence_top": 0.77, "quasiparticle_weight_at_conduction_bottom": 0.79, "gap_between_the_same_states_in_r²SCAN_eV": 3.5, "gap_between_the_same_states_with_bare_exchange_eV": 14.2, "band_gap_with_spin_orbit_eV": 5.99, "least_direct_gap_with_spin_orbit_eV": 6.19}, "ground_state": {"method": "r²SCAN+rVV10", "program": "dft", "energy_above_hull_meV_per_atom": 0, "band_gap_eV": 3.49, "magnetic_order": "none"}, "notes_on_the_results": {"notes": ["G₀W₀ starts from r²SCAN without rVV10, whose gap on this structure is 3.50 eV.", "On 27 k-points, with the screening and the empty bands cut off at 100 eV, G₀W₀'s gap is an unconverged 5.86 eV. Extrapolating the mesh, from 12 and 27 points, changes that by −0.01 eV. Extrapolating the basis, by runs with harder PAW files and cutoffs of up to 260 eV on a coarser mesh, and by a remainder that is fitted to higher cutoffs in small cells, changes it by +0.14 eV. An edge lies between the mesh's points, where the correction is interpolated. The numerical error is about ±0.07 eV, mostly from the basis.", "Spin–orbit coupling changes r²SCAN's gap by under 0.02 eV."]}, "run_times": {"this_property": ["G₀W₀@r²SCAN quasiparticle energies with their ground state, 4 runs (24 atoms): from 7 s (2 k-points, 688 bands, 100 eV screening cutoff) to 24 s (2 k-points, 736 bands, 105 eV screening cutoff) on 4 vCPUs, summing to 78 s.", "G₀W₀@r²SCAN quasiparticle energies with their ground state, 2 runs (24 atoms): 20 s (3×3×3 k-mesh, 688 bands, 100 eV screening cutoff) and 34 s (2 k-points, 2,681 bands, 260 eV screening cutoff) on 16 vCPUs (AMD EPYC).", "r²SCAN+rVV10 single point with band energies (24 atoms, 36 k-points, bands at 10 k-points): 4 s on 16 vCPUs (AMD EPYC).", "r²SCAN+rVV10 single point with band energies (24 atoms, 36 k-points, bands at 5 k-points): 12 s on 4 vCPUs (Intel Xeon).", "r²SCAN single point (24 atoms, 36 k-points): 11 s on 4 vCPUs (AMD EPYC).", "r²SCAN single point (24 atoms, 150 k-points): 8 s on 16 vCPUs (AMD EPYC).", "r²SCAN single point with band energies, 2 runs (24 atoms, 36 k-points): 5 s (bands at 46 k-points) and 9 s (bands at 87 k-points) on 16 vCPUs (AMD EPYC).", "r²SCAN single point with band energies (24 atoms, 36 k-points, bands at 15 k-points): 15 s on 4 vCPUs (AMD EPYC).", "r²SCAN+SOC single point with band energies (24 atoms, 36 k-points, with a search for the band edges over many further k-points): 11 s on 16 vCPUs (AMD EPYC).", "r²SCAN single point with band energies (24 atoms, 36 k-points, bands at 4 k-points): 6 s on 4 vCPUs (AMD EPYC).", "Together these used 32 vCPU-minutes."]}}